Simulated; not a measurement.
{"formula": "Pd6Au3In", "space_group": "P2_1/m", "property": "plasma frequency and Fermi velocity", "method": {"name": "r²SCAN", "program": "The DFT code and BoltzTraP2 26.3.1", "known_error": "In our tests on 28 metals, its plasma frequencies missed the measured ones by 13% in the median and were mostly too high, most of all in the magnets Fe and FeSn, at 1.7 and 2.6 times the measured."}, "notes": ["BoltzTraP2 interpolated the bands from 9810 irreducible k-points. The sums over the Fermi surface are at 300 K, without spin–orbit coupling. The plasma frequency is Drude's, unscreened. All electrons are taken to have one mean free path λ, which isn't calculated. Correlations that make electrons heavier are left out."], "caution": "Some of these results are doubtful; see the notes after them.", "structure": {"cell": {"a": 8.665, "b": 4.112, "c": 9.077, "beta": 93.6}, "sites": [["Pd", "2e", 0.0476, 0.25, 0.3999], ["Pd", "2e", 0.261, 0.25, 0.0018], ["Pd", "2e", 0.3443, 0.25, 0.305], ["Pd", "2e", 0.4514, 0.25, 0.5977], ["Pd", "2e", 0.6394, 0.25, 0.1916], ["Pd", "2e", 0.8551, 0.25, 0.7988], ["Au", "2e", 0.1553, 0.25, 0.7007], ["Au", "2e", 0.7495, 0.25, 0.5006], ["Au", "2e", 0.9472, 0.25, 0.0988], ["In", "2e", 0.5611, 0.25, 0.8815]], "relaxed_in": "r²SCAN", "starting_structure": "a calculated one from the Alexandria database"}, "values": {"plasma_frequency_eV": 4.47, "rms_fermi_velocity_1e5_m_per_s": 4.93, "resistivity_times_mean_free_path_1e-16_ohm_m2": 14.2, "lowest_plasma_frequency_eV": 4.22, "highest_plasma_frequency_eV": 4.72, "resistivity_times_mean_free_path_along_best_axis_1e-16_ohm_m2": 13.0, "resistivity_times_mean_free_path_along_worst_axis_1e-16_ohm_m2": 15.9}, "ground_state": {"method": "r²SCAN", "program": "dft", "energy_above_hull_meV_per_atom": 24, "magnetic_order": "none"}, "notes_on_the_results": {"notes": ["The plasma frequency is 4.72 eV at 15° from c, 4.44 along b and 4.22 at 15° from the normal to the bc plane, with a root mean square of 4.47. On their own k-mesh, these sums have 0.51 states per eV and atom at the Fermi level.", "The resistivity times λ is 13.0 × 10⁻¹⁶ Ω m² at 19° from c, 14.0 along b and 15.9 at 19° from the normal to the bc plane, with a harmonic mean of 14.2.", "These figures aren't quite converged: between the two densest k-meshes that were used, the lowest, the middle and the highest plasma frequency differ by 0.12, 0.17 and 0.12 eV, and their root mean square by 3%."]}, "run_times": {"this_property": ["r²SCAN single point with band energies, 4 runs (20 atoms, 150 k-points): from 69 s (bands at 72 k-points) to 6.5 min (bands at 320 k-points) on 4 vCPUs, summing to 14 min.", "r²SCAN single point with band energies, 25 runs (20 atoms, 150 k-points): from 39 s to 98 s (both of those: bands at 426 k-points) on 16 vCPUs, summing to 26 min.", "r²SCAN single point with band energies, 8 runs (20 atoms, 150 k-points): from 4 s (bands at 320 k-points) to 5 s (bands at 516 k-points) on one H100 GPU, summing to 38 s.", "BoltzTraP2, band interpolation and Boltzmann transport, 4 runs (20 atoms): from 6 s (12 bands, 72 irreducible k-points) to 14 s (14 bands, 1,277 irreducible k-points) on 4 vCPUs (Intel Xeon), summing to 37 s.", "BoltzTraP2, band interpolation and Boltzmann transport, 2 runs (20 atoms, 14 bands): 56 s (3,482 irreducible k-points) and 6.0 min (9,810 irreducible k-points) on 32 vCPUs (AMD EPYC).", "Together these used 12 vCPU-hours and 38 s of an H100."]}}